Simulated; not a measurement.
{"formula": "BaPt", "space_group": "P6_3/mmc", "property": "surface energy and work function", "of": {"face": "(0 0 0 1)", "termination": "half a plane of Pt, with Ba at 1.36 Å beneath it as cut"}, "method": {"name": "r²SCAN on a slab", "program": "dft", "known_error": "In our r²SCAN tests, work functions were 0.2 eV too low on average and up to 0.7 (37 faces of 16 crystals), and five elements' mean surface energies within 21% of measurement; compounds' are untested."}, "notes": ["Those differ slightly, which adds to the error of any difference between the runs, and can by itself fail a check.", "The surface stress is rough: in our test on one face of a metal, it went from 0.8 to 1.9 N/m with the mesh and the thickness.", "The cut leaves half of one plane on each side, and a face that ends in a whole plane can have very different values.", "The cut breaks 13.4 Ba–Ba (4.01 Å), 13.4 Ba–Pt (3.24 Å) and 4.5 Pt–Pt (2.73 Å) bonds per nm², for the two new faces together.", "The slab is bare and stoichiometric. A learned potential (PET-OMat) chose its cut and starting positions, from which r²SCAN relaxed it. A reconstruction may have been missed, and no other thickness was tried.", "The values leave out spin–orbit coupling."], "caution": "The crystal's structure or ground state is in some doubt; see the notes after the results.", "values": {"surface_energy_J_per_m2": 0.77, "work_function_eV": 2.67, "tensile_surface_stress_averaged_over_directions_N_per_m": 0.8, "outer_atoms_move_out_from_slab_middle_A": {"Pt": -0.3}}, "structure": {"cell": {"a": 5.082, "c": 5.452}, "sites": [["Ba", "2c", "1/3", "2/3", 0.25], ["Pt", "2a", 0, 0, 0]], "relaxed_in": "r²SCAN", "starting_structure": "a measured one from the Crystallography Open Database", "slab": {"atoms": 24, "thickness_A": 16.4, "surface_cell": {"a": 5.08, "b": 8.8, "gamma": 90.0}}}, "ground_state": {"method": "r²SCAN", "program": "dft", "energy_above_hull_meV_per_atom": 0, "magnetic_order": "none"}, "notes_on_the_results": {"notes": ["Another cut of this face gives 0.8 J/m², as the mean of its two sides.", "The remaining notes are on the crystal's structure and ground state.", "Learned potentials relaxed some other structures of this formula and put them higher, and DFT didn't calculate them, so one may still be lower."]}, "run_times": {"this_property": ["The learned potential PET-OMat, first guess at the structure, which DFT may not use (4 atoms): 10 s on 4 vCPUs (AMD EPYC).", "The learned potential PET-OMat, screening and relaxations of candidate slabs, 3 runs (at most 112 atoms): from 24 s (1 face) to 84 s (13 faces) on 16 vCPUs (Intel Xeon), summing to 2.4 min.", "r²SCAN relaxation in a fixed cell, 5 runs (cell with vacuum, 4 steps): from 21 s (16 atoms, 56 k-points) to 62 s (40 atoms, 20 k-points) on 16 vCPUs (AMD EPYC), summing to 3.5 min.", "r²SCAN single point (16 atoms, 110 k-points, cell with vacuum): 35 s on 16 vCPUs (AMD EPYC).", "r²SCAN single point, 4 runs: from 19 s (4 atoms, 1,452 k-points) to 2.8 min (4 atoms, 2,299 k-points) on 4 vCPUs (AMD EPYC), summing to 5.1 min.", "r²SCAN single point, 5 runs: from 17 s (8 atoms, 924 k-points) to 1.8 min (40 atoms, 48 k-points, cell with vacuum) on 16 vCPUs (AMD EPYC), summing to 5.2 min.", "Together these used 3.5 vCPU-hours.", "These runs were for 5 cuts of its faces together."]}}